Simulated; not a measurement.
{"formula": "Sr2Au3P", "space_group": "Fmmm", "property": "optical response and colour of a metal", "method": {"name": "r²SCAN", "program": "dft", "known_error": "In our tests on 21 metals, its reflectance near 633 nm missed the measured one by 4 percentage points in the median, but by 19 to 28 in copper, TiN and AuAl₂, and in an earlier test by 38 in VN."}, "notes": ["The spectrum is that of independent particles, without local fields or spin–orbit coupling. The free electrons' damping isn't calculated, but taken as 0.1 eV. The transitions between bands are smeared by 0.1 eV, and their lifetimes, which would smooth peaks and dips, are left out.", "A reflectance is a flat surface's at normal incidence, and the colour is that of its mirror reflection in daylight. They and ε are means over polarisations. The film is free-standing and has that mean ε, and the sunlight is AM1.5G. The sphere is far smaller than the wavelength, and a value for a range is a mean over photon energy.", "r²SCAN puts the filled d bands of Au too high, so any transitions from them begin too low, in a true metal by some tenths of an eV.", "The lowest plasmon is taken as the first energy at which ε₁ rises through zero with an ε₂ under 2, or under 5 if that zero is sharp. The strongest peak of energy loss can lie far higher. Over 8 eV ε₁ often grazes zero, so the plasmon can be many eV wide, and another zero could have counted. Its energy hasn't been tested against measurement."], "values": {"unscreened_plasma_energy_of_free_electrons_eV": 3.22, "least_unscreened_plasma_energy_over_polarisations_eV": 1.27, "polarisation_of_plasmon_and_onset": "along c", "lowest_plasmon_eV": 9.56, "interband_onset_eV": null, "reflectance_percent": {"450 nm": 46, "550 nm": 51, "633 nm": 54, "650 nm": 54}, "permittivity_at_633_nm": {"ε1": -1.1, "ε2": 15}, "interband_ε2": {"0.5 eV": 15, "0.75 eV": 17, "1 eV": 21, "1.25 eV": 23, "1.5 eV": 17, "2 eV": 14, "3 eV": 6.5, "5 eV": 5.1}, "plasmonic_quality_−ε1/ε2_at_633_nm": 0.07, "colour_CIELAB": {"L*": 76, "a*": 0, "b*": 5, "C*": 5}, "sunlight_absorbed_by_an_opaque_piece_percent": 51, "daylight_through_a_10_nm_film_percent": 37, "width_of_hyperbolic_range_eV": 0.0, "absorption_of_a_small_sphere_in_water_um2_per_um3": {"400 to 700 nm": 23, "700 to 1350 nm": 4.0}, "mean_interband_ε2_from_800_to_2500_nm": 20}, "structure": {"cell": {"a": 8.15, "b": 9.074, "c": 15.831}, "sites": [["Sr", "8f", 0.25, 0.25, 0.25], ["Sr", "8g", 0.2356, 0, 0], ["Au", "8i", 0, 0, 0.1744], ["Au", "16m", 0, 0.2341, 0.4127], ["P", "8i", 0, 0, 0.334]], "relaxed_in": "r²SCAN", "starting_structure": "a calculated one from the Alexandria database"}, "ground_state": {"method": "r²SCAN", "program": "dft", "energy_above_hull_meV_per_atom": 42, "magnetic_order": "none"}, "notes_on_the_results": {"notes": ["The free electrons' plasma energy is 3.22 eV (1.3 along a, 3.8 along b and 3.9 along c). The plasmon is given for light polarised along c, where the crystal conducts best. That polarisation's ε₁ first rises through zero at 0.77 eV, but with an ε₂ of 23 that is too damped to count as a plasmon. The lowest zero that is sharp, or has little loss, is the plasmon at 9.56 eV.", "Up to 8 eV, the mean ε₂ of the transitions between bands has local peaks of 25 at 1.2 eV, 7.1 at 4.2 eV and 6.4 at 5.8 eV. For light polarised along c, the ε₂ of the transitions between bands is already over 1 at 0.3 eV, the lowest energy that is looked at, so no onset is given. A clear window, in which it stays under 1 just above the plasmon, is looked for only where the plasmon lies under 5 eV.", "At 633 nm, by axis, ε is 9.5 + 13i along a, −5.5 + 20i along b and −7.4 + 13i along c. Depending on the polarisation, it reflects 41% along a, 59% along b and 61% along c, a contrast of 20 points.", "Between 0.5 and 5 eV, a small sphere of it in water absorbs with its most prominent peak at 3.61 eV, where its cross-section for each volume is 43 μm² per μm³ and ε is −0.19 + 5.3i for the polarisation that absorbs most. By 5 eV that cross-section has risen further, to 64. The sphere's plasmon needs ε₁ near −3.5 and a small ε₂.", "From 5.76 eV to 8 eV, the highest that is looked at, ε₁ is negative for one polarisation and positive for another, and that is the widest of several such stretches. But to count as hyperbolic it has to be larger in size than ε₂ in both, and no such range is 0.05 eV wide. Within that stretch it comes nearest at 7.40 eV, where ε is 1.3 + 3.6i along a, −1.1 + 2.6i along b and −0.47 + 2.7i along c."]}, "run_times": {"this_property": ["r²SCAN single point with independent-particle optics (12 atoms, 243 k-points, 186 bands, k·p interpolation between the k-points): 5.4 min on 4 vCPUs (AMD EPYC)."]}}